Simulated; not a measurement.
{"formula": "SrSnTeO6", "space_group": "P312", "property": "second-order optical susceptibility", "method": {"name": "r²SCAN perturbation theory to third order, for the electrons at low frequency with the ions held", "program": "The DFT code, with our own scripts for the figures over directions", "known_error": "In our tests on 17 crystals with gaps over 1.5 eV in r²SCAN, a main entry was typically 15% from the one measured with infrared light and at worst 3 times it, in NaNO₂, and small entries were far rougher."}, "notes": ["The response has local fields but no excitons, and keeps r²SCAN's own gap, which is about 3.5 eV on its k-mesh, though a mesh can miss the band edges.", "d is half of χ⁽²⁾, in Voigt's notation with x along a and z along c. Symmetry, and Kleinman's at low frequency, gives the entries that aren't listed, and all change sign in the inverted crystal.", "A powder's d is Kurtz and Perry's root mean square over orientations, which ignores phase matching. The largest d is a size, without its sign.", "Miller's ratio is the powder's d over the cube of the mean linear susceptibility.", "A direction in square brackets is a lattice vector's.", "The values leave out spin–orbit coupling.", "The remaining notes are on the crystal's structure and ground state.", "The gap in r²SCAN is typically 20 to 30% too narrow, by our tests."], "structure": {"cell": {"a": 5.319, "c": 5.368}, "sites": [["Sr", "1a", 0, 0, 0], ["Sn", "1d", "1/3", "2/3", 0.5], ["Te", "1f", "2/3", "1/3", 0.5], ["O", "6l", 0.3847, 0.0186, 0.705]], "relaxed_in": "r²SCAN", "starting_structure": "a calculated one, made by putting other elements into a structure from the Materials Project or the Crystallography Open Database and relaxing it with the learned potential PET-OMat"}, "values": {"powder_d_pm_per_V": 0.34, "largest_d_with_pump_and_harmonic_polarised_alike_pm_per_V": 0.5, "light_polarised_for_that_d": "along [1 −1 0]", "d_pm_per_V": {"d22": 0.5}, "refractive_indices_for_light_polarised": {"across c": 1.851, "along c": 1.687}, "miller_ratio_pm_per_V": 0.031}, "ground_state": {"method": "r²SCAN", "program": "dft", "energy_above_hull_meV_per_atom": 0, "magnetic_order": "none"}, "run_times": {"this_property": ["r²SCAN DFPT Raman tensors and χ⁽²⁾ with their ground state (9 atoms, 3×3×3 k-mesh, 100-point k-mesh for the density and further k-points of its own for the field's response): 28 s on 16 vCPUs (AMD EPYC)."]}}